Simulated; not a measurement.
{"formula": "YVFe4", "space_group": "F-43m", "property": "magnetic ground state among collinear orders", "method": {"name": "r²SCAN", "program": "dft", "known_error": "On metals of V to Ni other than oxides and halides in our tests, it told rightly whether a magnet has a net moment or is an antiferromagnet in 82 of 96, made strong magnets' net moments 14% too large on average, and gave moments to 13 of 22 that have no magnetic order. Its competing phases and elements may have used any of our builds. Put on one zero, their energies agreed within 0.13 meV per atom in nine of ten, but about one magnetic run in fifty ended in another state."}, "notes": ["The moments are spins alone, and a site's is that within a sphere whose radius is about 0.4 of its atom's shortest bond.", "Moments that are too large can reverse the polarisation's sign, as they do in iron.", "r²SCAN puts the magnetic metals Cr, Fe and Co too low in energy beside many of their compounds, so one that has been made can seem unstable, most of all where that element is among its competing phases.", "In our tests r²SCAN made most magnetic metals' net moments too large, a few by over half. A weak moment can be several times too large, and even a large one may not be real."], "caution": "Some of these results are doubtful; see the notes after them.", "structure": {"cell": {"a": 7.087}, "sites": [["Y", "4a", 0, 0, 0], ["V", "4c", 0.25, 0.25, 0.25], ["Fe", "16e", 0.6242, 0.6242, 0.6242]], "relaxed_in": "r²SCAN", "starting_structure": "a calculated one from the Alexandria database"}, "values": {"magnetic_order": "ferrimagnetic", "kind_of_order_is_decided_in_this_method": true, "net_moment_μB_per_formula_unit": 6.12, "magnetisation_T": 0.8, "site_moments_μB": {"Y": -0.35, "V": -2.7, "Fe": 2.61}, "spin_polarisation_at_fermi_level_percent": -54, "list_of_orders": [{"order": "the ground state's order (spins opposed in none of the Fe–Fe pairs at 2.49 Å, none at 2.52 Å and all of the Fe–V pairs at 2.94 Å)", "energy_meV_per_magnetic_atom": 0}, {"order": "spins opposed in none of the Fe–Fe pairs at 2.49 Å, half at 2.52 Å and 3/4 of the Fe–V pairs at 2.94 Å", "energy_meV_per_magnetic_atom": 165}, {"order": "spins opposed in 2/3 of the Fe–Fe pairs at 2.49 Å, none at 2.52 Å and 2/3 of the Fe–V pairs at 2.94 Å", "energy_meV_per_magnetic_atom": 203}]}, "ground_state": {"method": "r²SCAN", "program": "dft", "energy_above_hull_meV_per_atom": 115}, "notes_on_the_results": {"notes": ["By their coarse meshes of k-points, the list's energies can be several meV off.", "The polarisation is averaged over about 0.1 eV, and is negative since it favours the minority spin.", "Spins are parallel out to 2.52 Å, and opposed in all of the Fe–V pairs at 2.94 Å.", "This is the lowest state found from 13 collinear starts. The list's distances and energies, per V or Fe atom, are from rougher runs with fewer k-points, on the structure relaxed from parallel spins. Some spins of a parallel start turned over by themselves, so there is no relaxed parallel state to compare with. The list leaves out further states, from +242 up."]}}